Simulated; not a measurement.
{"formula": "CaAg2AlF8", "space_group": "P2/m", "property": "electric field gradients and quadrupole couplings", "method": {"name": "r²SCAN", "program": "dft", "known_error": "In our tests on 74 crystals, none a known magnet or with a U, 83 quadrupole couplings lay typically 10% from the measured ones, but small ones can be far off, and in four salts with nearly degenerate d orbitals Fe's Mössbauer splittings were mostly 1.6 to 3 times too large."}, "notes": ["The gradients are for atoms at rest. Vzz is the tensor's principal value of largest size. A coupling is the size of eQVzz/h, for the isotope's tabulated quadrupole moment Q (Stone, IAEA, INDC(NDS)-0833, 2021). A site's number counts its element's sites in the structure's order.", "The gradients are those of the magnetic state, whose order, uneven filling of the orbitals or slight distortion can give a site a gradient or an asymmetry that the structure's symmetry forbids. Where it makes a site's atoms differ, the largest is given. An NQR line leaves out the hyperfine field of that order, which would split it.", "The remaining notes are on the crystal's structure and ground state.", "r²SCAN can choose the wrong magnetic order, or give one to a crystal that really has none."], "caution": "The crystal's structure or ground state is in some doubt; see the notes after the results.", "structure": {"cell": {"a": 4.948, "b": 6.59, "c": 5.171, "beta": 93.49}, "sites": [["Ag", "2i", 0, 0.2693, 0], ["Ca", "1g", 0.5, 0, 0.5], ["Al", "1h", 0.5, 0.5, 0.5], ["F", "2m", 0.1378, 0, 0.2248], ["F", "2n", 0.1965, 0.5, 0.2798], ["F", "4o", 0.3618, 0.2972, 0.6895]], "relaxed_in": "r²SCAN", "starting_structure": "a calculated one from the Alexandria database"}, "values": {"sites": {"Ag": {"Vzz_1e21_V_per_m2": -11.0, "asymmetry": 0.18}, "Ca": {"Vzz_1e21_V_per_m2": 5.04, "asymmetry": 0.02, "isotope": "43Ca", "quadrupole_coupling_size_MHz": 4.97, "highest_NQR_line_MHz": 1.07}, "Al": {"Vzz_1e21_V_per_m2": -0.69, "asymmetry": 0.64, "Vzz_axis": "along b", "isotope": "27Al", "quadrupole_coupling_size_MHz": 2.44, "highest_NQR_line_MHz": 0.686}, "F1": {"Vzz_1e21_V_per_m2": 9.67, "asymmetry": 0.34}, "F2": {"Vzz_1e21_V_per_m2": 9.19, "asymmetry": 0.78}, "F3": {"Vzz_1e21_V_per_m2": 6.43, "asymmetry": 0.55}}}, "ground_state": {"method": "r²SCAN", "program": "dft", "energy_above_hull_meV_per_atom": 66, "magnetic_order": "ferromagnetic", "kind_of_order_is_decided_in_this_method": false}, "notes_on_the_results": {"notes": ["By Löwdin's projections, Al's p orbital along the axis of Vzz holds 0.38 electrons, and the two across it 0.36 each on average. These counts move charge from anions to cations, so they compare only between sites with like neighbours, and to about 0.03 electron. In our tests an imbalance of under 0.2 electron followed the gradient poorly.", "The remaining notes are on the crystal's structure and ground state.", "The magnetic order is undecided, since the lowest states are too close to rank with confidence.", "The gap depends on the order: in r²SCAN and on the same k-points, another state, with opposed spins and no net moment, has a gap that is 0.06 eV wider.", "Without a U, the gap in r²SCAN of a compound with moments on an open d shell can be several times too narrow."]}, "run_times": {"this_property": ["r²SCAN single point with electric field gradients (12 atoms, 256 k-points, spin-polarised): 21 s on 16 vCPUs (AMD EPYC).", "r²SCAN single point (12 atoms, 256 k-points, spin-polarised): 41 s on 16 vCPUs (AMD EPYC).", "Together these used 17 vCPU-minutes."]}}